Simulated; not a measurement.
{"formula": "Sc5HfN5", "space_group": "C2/m", "property": "plasma frequency and Fermi velocity", "method": {"name": "r²SCAN", "program": "The DFT code and BoltzTraP2 26.3.1", "known_error": "In our tests on 28 metals, its plasma frequencies missed the measured ones by 13% in the median and were mostly too high, most of all in the magnets Fe and FeSn, at 1.7 and 2.6 times the measured."}, "notes": ["BoltzTraP2 interpolated the bands from 429 irreducible k-points. The sums over the Fermi surface are at 300 K, without spin–orbit coupling. The plasma frequency is Drude's, unscreened. All electrons are taken to have one mean free path λ, which isn't calculated. Correlations that make electrons heavier are left out."], "structure": {"cell": {"a": 10.115, "b": 4.501, "c": 6.381, "beta": 108.59}, "sites": [["Sc", "2a", 0, 0, 0], ["Sc", "4i", 0.3229, 0, 0.1695], ["Sc", "4i", 0.3295, 0, 0.657], ["Hf", "2c", 0, 0, 0.5], ["N", "2d", 0, 0.5, 0.5], ["N", "4i", 0.1642, 0, 0.3331], ["N", "4i", 0.1649, 0, 0.8318]], "relaxed_in": "r²SCAN", "starting_structure": "a calculated one from the Alexandria database"}, "values": {"plasma_frequency_eV": 3.74, "rms_fermi_velocity_1e5_m_per_s": 4.93, "resistivity_times_mean_free_path_1e-16_ohm_m2": 18.4, "lowest_plasma_frequency_eV": 3.29, "highest_plasma_frequency_eV": 3.97, "resistivity_times_mean_free_path_along_best_axis_1e-16_ohm_m2": 16.0, "resistivity_times_mean_free_path_along_worst_axis_1e-16_ohm_m2": 22.4}, "ground_state": {"method": "r²SCAN", "program": "dft", "energy_above_hull_meV_per_atom": 28, "magnetic_order": "none"}, "notes_on_the_results": {"notes": ["The plasma frequency is 3.97 eV along b, 3.93 at 9° from a and 3.29 at 9° from the normal to the ab plane, with a root mean square of 3.74.", "The resistivity times λ is 16.0 × 10⁻¹⁶ Ω m² along b, 17.7 at 5° from a and 22.4 at 5° from the normal to the ab plane, with a harmonic mean of 18.4."]}, "run_times": {"this_property": ["r²SCAN single point with band energies, 3 runs (11 atoms, 288 k-points): from 9 s (bands at 152 k-points) to 11 s (bands at 320 k-points) on 16 vCPUs (AMD EPYC), summing to 31 s.", "BoltzTraP2, band interpolation and Boltzmann transport, 2 runs (11 atoms, 5 bands): 5 s (152 irreducible k-points) and 5 s (429 irreducible k-points) on 4 vCPUs (Intel Xeon).", "Together these used 8.9 vCPU-minutes."]}}